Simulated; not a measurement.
{"series": "The ions of ZrBr3X, in the gas", "what_changes": "the ligand X", "about": "These values are gathered from the members' own records, and the series may have further members that aren't given here. A pair of members is compared in the methods that have both. The methods disagree on it if two put it in opposite orders, each by more than any stated margin, and it's otherwise too close to tell if one is within that margin. Signs are counted likewise. A percentage is null where the mean size is within the margin. Agreement between methods doesn't show that they're right.", "quantities": [{"quantity": "the vertical ionisation energy, in eV", "methods_and_checks": ["Single points in PySCF, in a triple-zeta basis with diffuse functions (quadruple zeta for CCSD(T)), on ωB97X-D3(BJ) structures, with a shared spin–orbit shift and, unless the value is vertical, zero-point energy. A member may never have been made. The check that follows covers only the members that are marked as within it. On 24 measured vertical ionisation energies of transition metals' compounds (d⁰ and d¹⁰ halides and oxides, metallocenes and two carbonyls), ωB97M-V is off by a mean of 0.22 eV (2.3%), which passes the limit of 5% that was set beforehand, as do its trends."], "members": [{"member": "ZrCpBr3 (X = Cp)", "ωB97M-V": 9.6, "PBE0-D3(BJ)": 9.24, "r²SCAN-D4": 9.04, "B2GP-PLYP-D3(BJ)": 9.48}, {"member": "ZrClBr3 (X = Cl)", "note": "It's within the check.", "ωB97M-V": 10.91, "PBE0-D3(BJ)": 10.49, "r²SCAN-D4": 10.31, "B2GP-PLYP-D3(BJ)": 10.73, "CCSD(T)": 10.9}, {"member": "ZrBr4 (X = Br)", "note": "It's within the check.", "ωB97M-V": 10.86, "PBE0-D3(BJ)": 10.39, "r²SCAN-D4": 10.16, "B2GP-PLYP-D3(BJ)": 10.66, "CCSD(T)": 10.84}], "agreement": {"margin": 0.05, "all methods": {"on_each_member's_sign": {"agree": 3, "disagree": 0}, "on_each_pair's_order": {"agree": 2, "disagree": 0, "too_close_to_tell": 1}}, "PBE0-D3(BJ) against ωB97M-V": {"on_each_member's_sign": {"agree": 3, "disagree": 0}, "on_each_pair's_order": {"agree": 2, "disagree": 0, "too_close_to_tell": 1}, "mean_difference": -0.417, "mean_absolute_difference_as_percent_of_the_mean_size": 4.0, "mean_absolute_difference_in_changes_between_members_as_percent_of_their_mean_size": 8.4}, "r²SCAN-D4 against ωB97M-V": {"on_each_member's_sign": {"agree": 3, "disagree": 0}, "on_each_pair's_order": {"agree": 2, "disagree": 0, "too_close_to_tell": 1}, "mean_difference": -0.62, "mean_absolute_difference_as_percent_of_the_mean_size": 5.9, "mean_absolute_difference_in_changes_between_members_as_percent_of_their_mean_size": 10.7}, "B2GP-PLYP-D3(BJ) against ωB97M-V": {"on_each_member's_sign": {"agree": 3, "disagree": 0}, "on_each_pair's_order": {"agree": 2, "disagree": 0, "too_close_to_tell": 1}, "mean_difference": -0.167, "mean_absolute_difference_as_percent_of_the_mean_size": 1.6, "mean_absolute_difference_in_changes_between_members_as_percent_of_their_mean_size": 6.1}, "CCSD(T) against ωB97M-V": {"on_each_member's_sign": {"agree": 2, "disagree": 0}, "on_each_pair's_order": {"agree": 0, "disagree": 0, "too_close_to_tell": 1}, "mean_difference": -0.015, "mean_absolute_difference_as_percent_of_the_mean_size": 0.1, "mean_absolute_difference_in_changes_between_members_as_percent_of_their_mean_size": 20.0}}}, {"quantity": "the adiabatic ionisation energy, in eV", "methods_and_checks": ["Single points in PySCF, in a triple-zeta basis with diffuse functions (quadruple zeta for CCSD(T)), on ωB97X-D3(BJ) structures, with a shared spin–orbit shift and, unless the value is vertical, zero-point energy. A member may never have been made. Each ion has the lowest form that any start reached. Other isomers weren't searched for, and may lie lower. The check that follows covers only the members that are marked as within it. On 23 measured adiabatic ionisation energies of transition metals' compounds (small oxides, carbonyls, Cp compounds and three monofluorides), ωB97M-V is off by a mean of 0.22 eV (2.9%), which passes the limit of 5% that was set beforehand, as do its trends."], "members": [{"member": "ZrCpBr3 (X = Cp)", "ωB97M-V": 9.23, "PBE0-D3(BJ)": 9.02, "r²SCAN-D4": 8.88, "B2GP-PLYP-D3(BJ)": 9.17}, {"member": "ZrClBr3 (X = Cl)", "ωB97M-V": 10.41, "PBE0-D3(BJ)": 10.26, "r²SCAN-D4": 10.26, "B2GP-PLYP-D3(BJ)": 10.41, "CCSD(T)": 10.5}, {"member": "ZrBr4 (X = Br)", "ωB97M-V": 10.37, "PBE0-D3(BJ)": 10.21, "r²SCAN-D4": 10.2, "B2GP-PLYP-D3(BJ)": 10.35, "CCSD(T)": 10.45}], "agreement": {"margin": 0.05, "all methods": {"on_each_member's_sign": {"agree": 3, "disagree": 0}, "on_each_pair's_order": {"agree": 2, "disagree": 0, "too_close_to_tell": 1}}, "PBE0-D3(BJ) against ωB97M-V": {"on_each_member's_sign": {"agree": 3, "disagree": 0}, "on_each_pair's_order": {"agree": 2, "disagree": 0, "too_close_to_tell": 1}, "mean_difference": -0.173, "mean_absolute_difference_as_percent_of_the_mean_size": 1.7, "mean_absolute_difference_in_changes_between_members_as_percent_of_their_mean_size": 5.1}, "r²SCAN-D4 against ωB97M-V": {"on_each_member's_sign": {"agree": 3, "disagree": 0}, "on_each_pair's_order": {"agree": 2, "disagree": 0, "too_close_to_tell": 1}, "mean_difference": -0.223, "mean_absolute_difference_as_percent_of_the_mean_size": 2.2, "mean_absolute_difference_in_changes_between_members_as_percent_of_their_mean_size": 16.9}, "B2GP-PLYP-D3(BJ) against ωB97M-V": {"on_each_member's_sign": {"agree": 3, "disagree": 0}, "on_each_pair's_order": {"agree": 2, "disagree": 0, "too_close_to_tell": 1}, "mean_difference": -0.0267, "mean_absolute_difference_as_percent_of_the_mean_size": 0.3, "mean_absolute_difference_in_changes_between_members_as_percent_of_their_mean_size": 5.1}, "CCSD(T) against ωB97M-V": {"on_each_member's_sign": {"agree": 2, "disagree": 0}, "on_each_pair's_order": {"agree": 0, "disagree": 0, "too_close_to_tell": 1}, "mean_difference": 0.085, "mean_absolute_difference_as_percent_of_the_mean_size": 0.8, "mean_absolute_difference_in_changes_between_members_as_percent_of_their_mean_size": null}}}, {"quantity": "the adiabatic electron affinity, in eV", "methods_and_checks": ["Single points in PySCF, in a triple-zeta basis with diffuse functions (quadruple zeta for CCSD(T)), on ωB97X-D3(BJ) structures, with a shared spin–orbit shift and, unless the value is vertical, zero-point energy. A member may never have been made. Each ion has the lowest form that any start reached. Other isomers weren't searched for, and may lie lower. The check that follows covers only the members that are marked as within it. On 36 measured adiabatic electron affinities of transition metals' compounds (mostly oxides and carbonyls, with only two halides), ωB97M-V is off by a mean of 0.20 eV (9.8%), which passes the limit of 12% that was set beforehand, as do its trends."], "members": [{"member": "ZrCpBr3 (X = Cp)", "ωB97M-V": 1.44, "PBE0-D3(BJ)": 1.35, "r²SCAN-D4": 1.32, "B2GP-PLYP-D3(BJ)": 1.22}, {"member": "ZrClBr3 (X = Cl)", "ωB97M-V": 1.88, "PBE0-D3(BJ)": 1.73, "r²SCAN-D4": 1.65, "B2GP-PLYP-D3(BJ)": 1.64, "CCSD(T)": 1.73}, {"member": "ZrBr4 (X = Br)", "ωB97M-V": 1.93, "PBE0-D3(BJ)": 1.78, "r²SCAN-D4": 1.69, "B2GP-PLYP-D3(BJ)": 1.67, "CCSD(T)": 1.78}], "agreement": {"margin": 0.05, "all methods": {"on_each_member's_sign": {"agree": 3, "disagree": 0}, "on_each_pair's_order": {"agree": 2, "disagree": 0, "too_close_to_tell": 1}}, "PBE0-D3(BJ) against ωB97M-V": {"on_each_member's_sign": {"agree": 3, "disagree": 0}, "on_each_pair's_order": {"agree": 2, "disagree": 0, "too_close_to_tell": 1}, "mean_difference": -0.13, "mean_absolute_difference_as_percent_of_the_mean_size": 7.4, "mean_absolute_difference_in_changes_between_members_as_percent_of_their_mean_size": 12.2}, "r²SCAN-D4 against ωB97M-V": {"on_each_member's_sign": {"agree": 3, "disagree": 0}, "on_each_pair's_order": {"agree": 2, "disagree": 0, "too_close_to_tell": 1}, "mean_difference": -0.197, "mean_absolute_difference_as_percent_of_the_mean_size": 11.2, "mean_absolute_difference_in_changes_between_members_as_percent_of_their_mean_size": 24.5}, "B2GP-PLYP-D3(BJ) against ωB97M-V": {"on_each_member's_sign": {"agree": 3, "disagree": 0}, "on_each_pair's_order": {"agree": 2, "disagree": 0, "too_close_to_tell": 1}, "mean_difference": -0.24, "mean_absolute_difference_as_percent_of_the_mean_size": 13.7, "mean_absolute_difference_in_changes_between_members_as_percent_of_their_mean_size": 8.2}, "CCSD(T) against ωB97M-V": {"on_each_member's_sign": {"agree": 2, "disagree": 0}, "on_each_pair's_order": {"agree": 0, "disagree": 0, "too_close_to_tell": 1}, "mean_difference": -0.15, "mean_absolute_difference_as_percent_of_the_mean_size": 7.9, "mean_absolute_difference_in_changes_between_members_as_percent_of_their_mean_size": 0.0}}}, {"quantity": "the peak of the total cross section for ionisation by electrons, in Å²", "methods_and_checks": ["The binary-encounter-Bethe (BEB) model, on PySCF's Hartree–Fock orbitals with its threshold moved to DFT's ionisation energy, or on G₀W₀'s levels from ωB97X-D3(BJ). Both have core potentials beyond Ne. On 1 measured peak cross section of a transition metal's compound, BEB on Hartree–Fock's levels is off by 0.30 Å² (2.0%), but that is too few to judge."], "members": [{"member": "ZrCpBr3 (X = Cp)", "BEB on Hartree–Fock's levels": 25.3, "BEB on G₀W₀'s levels": 28.8}, {"member": "ZrClBr3 (X = Cl)", "BEB on Hartree–Fock's levels": 17.6, "BEB on G₀W₀'s levels": 20.0}, {"member": "ZrBr4 (X = Br)", "BEB on Hartree–Fock's levels": 18.8, "BEB on G₀W₀'s levels": 20.9}], "agreement": {"BEB on G₀W₀'s levels against BEB on Hartree–Fock's levels": {"on_each_member's_sign": {"agree": 3, "disagree": 0}, "on_each_pair's_order": {"agree": 3, "disagree": 0}, "mean_difference": 2.67, "mean_absolute_difference_as_percent_of_the_mean_size": 13.0, "mean_absolute_difference_in_changes_between_members_as_percent_of_their_mean_size": 18.2}}}, {"quantity": "the mean static electronic polarisability, in Å³", "methods_and_checks": ["ωB97M-V without its VV10 term, in PySCF, with all electrons in x2c-TZVPPall and diffuse functions. The polarisability is the electronic part alone, from the dipole in small static fields. The check that follows covers only the members that are marked as within it. On 16 measured polarisabilities (of hydrides, halides, three metallocenes and OsO4), ωB97M-V is off by a mean of 0.31 Å³ (3.6%), which passes the limit of 6% that was set beforehand, as do its trends."], "members": [{"member": "ZrCpBr3 (X = Cp)", "ωB97M-V": 23.1}, {"member": "ZrClBr3 (X = Cl)", "ωB97M-V": 17.8}, {"member": "ZrBr4 (X = Br)", "ωB97M-V": 19.0}]}]}